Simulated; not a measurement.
{"formula": "Li3BS3", "space_group": "Pnma", "property": "point defect", "of": {"defect": "interstitial H"}, "method": {"name": "HSE06 supercell at one k-point, with the atoms held where r²SCAN left them after a search in PBEsol, and corrected for its size", "program": "VASP 6.6.1, with our DFT code for the band gap and the permittivities, and pydefect 0.10.1 for the correction", "known_error": "Hydrogen's levels were 0.09 eV from measured ones on average in eight semiconductors, though in wide gaps it came out deep where a shallow state is also seen."}, "notes": ["Charges from +1 to −1 were calculated, in a supercell of 56 atoms whose images lie 10.2 Å apart. There, at one mean-value k-point, away from Γ, VASP relaxed ten defect structures with PBEsol, and then, with r²SCAN, the best at each charge that the defect held. A relaxation stops, often at its first step in the second functional, once it is predicted to gain under 4 meV more in the first or 8 meV in the second, and that gain is counted. One that runs out of steps may have up to 50 meV left. The size correction (after Kumagai and Oba) uses a static permittivity of 5.4 to 7.3 by axis.", "Only its likeliest places were calculated, so a lower one may have been missed. Only the nearest neighbours are listed, so longer bonds may be left out.", "The remaining notes are on the crystal's structure and ground state.", "The gap in r²SCAN is typically 20 to 30% too narrow, by our tests."], "caution": "Some of these results are doubtful; see the notes after them.", "values": {"host_band_gap_eV": 4.13, "stable_charges": [1, -1], "transition_levels": [{"charges": "+1/-1", "above_valence_band_eV": 1.9, "below_conduction_band_eV": 2.24}]}, "structure": {"cell": {"a": 8.117, "b": 10.099, "c": 6.164}, "sites": [["Li", "4c", 0.0045, 0.25, 0.0479], ["Li", "8d", 0.17, 0.5095, 0.6039], ["B", "4c", 0.3809, 0.25, 0.8824], ["S", "4c", 0.2976, 0.25, 0.1584], ["S", "8d", 0.078, 0.5939, 0.2417]], "relaxed_in": "r²SCAN", "starting_structure": "a measured one from the Crystallography Open Database"}, "ground_state": {"method": "r²SCAN", "program": "our DFT code", "energy_above_hull_meV_per_atom": 0, "magnetic_order": "none"}, "notes_on_the_results": {"notes": ["VASP then ran HSE06 on four of the defect's structures and on the perfect cell, with the atoms held. Those are the states that were stable in r²SCAN or might become so, and the hybrid hasn't tested any other charge. The valence-band top is the perfect cell's highest level, moved by r²SCAN's step from its k-point to the true top, and the gap of 4.1 eV is HSE06's by our DFT code.", "As the Fermi level rises through the gap, the defect's charge goes from +1 to −1. (+1/−1) lies 1.90 eV above the valence-band top and 2.24 eV below the conduction-band bottom. It takes more than one electron at once (negative U), and there the charge 0 lies 0.85 eV higher.", "Counting from the valence-band top, the study from r²SCAN's energies, in the same gap, has (+1/−1) at 1.88 eV.", "At a charge of +1, it has 1 S at 1.34 Å, and one Li atom has moved 1.3 Å away from it. At a charge of −1, it has 1 B at 1.23 Å.", "HSE06 often makes so wide a gap too narrow, by a few tenths of an eV or, in the widest, by over 2 eV, so levels may lie further from one edge or both than is given, and one just inside the true gap may be missed.", "The remaining notes are on the crystal's structure and ground state.", "Only estimates put some other structures of this formula higher, so one may still be lower. They rest partly on a stored DFT result in ABINIT's r²SCAN, shifted by a fit to the scale of our DFT code's r²SCAN, and partly on a structure that a learned potential relaxed, and DFT didn't."]}, "run_times": {"this_property": ["Our DFT code, r²SCAN single point (28 atoms, 24 k-points): 9 s on 4 vCPUs (AMD EPYC).", "Our DFT code, HSE06 single point with band energies (28 atoms, 12 k-points, bands at 4 k-points): 93 s on 16 vCPUs (AMD EPYC).", "Our DFT code, r²SCAN single point with band energies (28 atoms, 54 k-points, bands at 4 k-points): 5 s on 16 vCPUs (AMD EPYC).", "Our DFT code, r²SCAN DFPT Γ-point phonons, permittivity and Born charges with their ground state (28 atoms, 24 k-points, further k-points of its own for the field's response): 48 s on 16 vCPUs (AMD EPYC).", "pydefect, finite-size charge corrections, 21 runs: 2 to 8 s each on 4 vCPUs (AMD EPYC), summing to 79 s.", "Its runs, timed or not, include those on the perfect crystal, and the semilocal search for the defect's structures."]}}